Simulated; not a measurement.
{"subject": "Diffusion of one Mn adatom on bare GaAs(110)", "series": ["Adatoms on bare GaAs(110), in which the adatom changes", "Mn adatoms on bare faces of compounds and semiconductors, in which the substrate changes"], "substrate": "The cell has Ga₃₀As₃₀ and one adatom, in 11.98 × 11.30 Å at 90°, and is 24.0 Å high. The slab was cut from the bulk crystal, with 5 atomic layers and a bare, relaxed back. The lowest 2 are held. Its lattice constants are r²SCAN+rVV10's. The clean slab was relaxed in each semilocal method, also from one random shake, which found nothing lower by over 0.02 eV.", "method": {"r²SCAN+rVV10": "Plane-wave PAW in the DFT code, with a cutoff of 510 eV (the middle of a smooth one), 2 × 2 k-points shifted off Γ, Gaussian smearing of 0.01 eV extrapolated to zero, and a dipole correction. Spin is collinear, with a free moment. Each site and saddle is converged to 0.03 eV/Å on DFT's own forces, and each saddle's DFT curvature along its path is negative or nearly zero, unless a doubt says otherwise. Forces had an SCF tolerance of 1e-6 eV an atom, which is looser than the default. Each energy had the default, and the program's search for lower electronic states.", "rev-vdW-DF2": "Converged in the same way in the same cell, with a cutoff of 420 eV. Its points began at r²SCAN+rVV10's, and it had no search of its own for other sites or paths.", "PBEsol": "Converged in the same way in the same cell, with a cutoff of 420 eV. Its points began at r²SCAN+rVV10's, and it had no search of its own for other sites or paths.", "HSE06+D3(BJ)": "Single points on r²SCAN+rVV10's structures, at 420 eV, with the search for lower electronic states. D3 has its published weights, under which its coefficients can jump along a path, so the barriers are HSE06's without it. Only each route's highest saddle was repeated.", "search": "The learned potential PET-OMat-S v1.0.0, corrected to this case's 348 r²SCAN+rVV10 points, proposed the structures. From 16 unlike places it found 4 sites and traced 6 paths between sites. Exchange with the surface's atoms isn't covered. Every energy here is DFT's, but which sites a saddle joins, and the stability of each point in other directions, rest on that corrected potential. Further rounds let routes stop at minima beneath the surface that lie above the lowest site, but DFT converged no lower route, so the sites and routes are the earlier rounds'.", "left_out": "The energies have no zero-point or thermal part, and no spin–orbit coupling. The cell is neutral, and the surface has no defects but those named."}, "known_errors": ["Against 87 measured barriers on flat faces, mostly of metals, r²SCAN+rVV10's median error is 26% (0.08 eV), more often too high than too low, which misses our mark of 20%. Between cases that share an adatom or a substrate and differ by over 0.1 eV, it has the right order in 169 of 186 pairs, with a mean error of 47% of the mean difference. The measurements have errors too, and those of different laboratories sometimes differ severalfold. Only 9 of them aren't on metals (Ge(001), Si(001), TiO2(110), graphene), and there the median error is 31% (0.09 eV), or 26% in PBEsol.", "Against 26 measured adsorption energies of metal atoms, nearly all on metals, r²SCAN+rVV10's median error is 26% (0.53 eV; always guessing the measured median gives 15%), and it binds too strongly in 21. That misses our mark of 10%.", "A harder search from other starts, begun on another potential, was made for 19 random cases of this sort (4 slower ones, on the less symmetric faces above all, had not ended, and may do worse). It changed 1 of 18 barriers by over 0.03 eV (+0.12 eV), and 3 more had a value in only one of the searches. Rearranged structures are only met by chance, and it met one over 0.1 eV below the usual search's lowest in 4 of those cases. In one its lowest site was 0.1 eV (3%) lower.", "Thicker or wider slabs of this sort weren't tried with an adatom."], "meanings": "An adsorption energy is from the clean slab and the free atom, and is negative where the atom binds. A barrier for hopping is the highest saddle on the lowest route that was found from the adatom's lowest site to a copy of it, less that site's energy. A structure counts as rearranged, and not as a site, if an atom of the slab has left its place, or if the adatom lies over 2 Å below where it would touch the slab from above (by covalent radii).", "energies_eV": {"barrier for hopping, in the easiest direction": {"r²SCAN+rVV10": 0.366, "rev-vdW-DF2": 0.343, "PBEsol": 0.358, "HSE06": 0.417}, "barrier for hopping, in any other direction": {"r²SCAN+rVV10": 1.192, "rev-vdW-DF2": 1.188, "PBEsol": 1.187, "HSE06": 1.213}, "adsorption energy": {"r²SCAN+rVV10": -2.333, "rev-vdW-DF2": -2.147, "PBEsol": -2.595, "HSE06+D3(BJ)": -2.088}}, "agreement_between_methods": ["The barrier for hopping spans 0.074 eV among these 4 methods, or 20% of their mean size.", "The adsorption energy spans 0.507 eV among these 4 methods, or 22% of their mean size.", "They agree on the sign of each energy that more than one of them gives."], "rates_per_second": {"about": "At 25, 100, 250 and 400 °C, for crossing one copy of that saddle from the site that its barrier counts from, by transition-state theory with no tunnelling or recrossing. Every method takes r²SCAN+rVV10's prefactors, which treat the adatom alone, on a held slab, as a quantum harmonic oscillator. The prefactors haven't been checked against measurements, and an error of 0.1 eV in a barrier changes a rate 49-fold at 25 °C and 5.6-fold at 400 °C.", "hopping, in the easiest direction": {"prefactor": "2.3e12, 2.3e12, 2.3e12, 2.3e12 (from vibrations of 2.4, 3.2 and 5.8 THz at the site, and 2.9 and 6.7 THz across the saddle)", "r²SCAN+rVV10": "1.5e6, 2.6e7, 6.8e8, 4.1e9", "rev-vdW-DF2": "3.6e6, 5.3e7, 1.1e9, 6.1e9", "PBEsol": "2.0e6, 3.3e7, 8.1e8, 4.7e9", "HSE06": "2.0e5, 5.3e6, 2.2e8, 1.7e9", "fastest_over_slowest": "18, 10, 5.2, 3.6"}, "hopping, in any other direction": {"prefactor": "3.1e12, 3.1e12, 3.1e12, 3.0e12 (from vibrations of 2.4, 3.2 and 5.8 THz at the site, and 3.6 and 4.0 THz across the saddle)", "r²SCAN+rVV10": "2.2e-8, 2.4e-4, 1.0e1, 3.6e3", "rev-vdW-DF2": "2.6e-8, 2.8e-4, 1.1e1, 3.9e3", "PBEsol": "2.7e-8, 2.9e-4, 1.1e1, 4.0e3", "HSE06": "9.7e-9, 1.3e-4, 6.3e0, 2.5e3", "fastest_over_slowest": "2.8, 2.2, 1.8, 1.6"}}, "routes_in_r²SCAN+rVV10": {"barrier for hopping, in the easiest direction": "The route runs along the [1-10] chains. On the corrected potential the route has 4 moves, of 2.1, 0.2, 0.4 and 2.1 Å, and advances by (-4.0, 0.0) Å. A move of under 0.3 Å is the surface's own rearrangement, such as a dimer's flip.", "barrier for hopping, in any other direction": "The route runs across the [1-10] chains. On the corrected potential the route has 2 moves, of 3.7 and 2.5 Å, and advances by (0.0, 5.7) Å."}, "sites_and_saddles_in_r²SCAN+rVV10": {"lowest site": {"nearest_neighbours_A": "1 Ga at 2.50, 2 As at 2.68, 1 As at 2.88", "height_over_the_clean_slab's_outermost_atom_A": 0.48, "most_displaced_atom_of_the_slab": "Ga, by 0.74 Å", "adatom's_Bader_charge_e": 0.77, "adatom's_Hirshfeld_moment_muB": 4.66, "cell's_moment_muB": 5.0, "highest_filled_and_lowest_empty_level_at_the_sampled_k_points_from_the_vacuum_eV": {"r²SCAN+rVV10": [-4.83, -3.72], "HSE06+D3(BJ)": [-4.9, -3.53]}, "atoms_around_the_adatom_A": "Mn 0.00 0.00 0.00; Ga 0.00 2.46 -0.48; As -1.94 -1.75 -0.58; As 1.94 -1.75 -0.58; As 0.00 1.05 -2.69; Ga 0.00 -3.02 -1.24; Ga 1.94 -0.43 -2.74; Ga -1.94 -0.43 -2.74"}, "saddle of the hop in the easiest direction": {"energy_over_the_lowest_site_eV": 0.366, "nearest_neighbours_A": "1 Ga at 2.42, 1 As at 2.57, 1 As at 2.83", "height_over_the_clean_slab's_outermost_atom_A": 0.28, "most_displaced_atom_of_the_slab": "Ga, by 0.80 Å", "adatom's_Bader_charge_e": 0.77, "adatom's_Hirshfeld_moment_muB": 4.62, "cell's_moment_muB": 5.0, "highest_filled_and_lowest_empty_level_at_the_sampled_k_points_from_the_vacuum_eV": {"r²SCAN+rVV10": [-4.67, -3.78], "HSE06+D3(BJ)": [-4.73, -3.57]}, "adatom's_rough_share_of_the_motion_along_the_path": 0.67, "atoms_around_the_adatom_A": "Mn 0.00 0.00 0.00; Ga -1.60 1.80 -0.24; As 0.64 -2.45 -0.42; As -1.36 0.33 -2.45; Ga 0.59 -1.17 -2.61; As 0.57 3.20 -0.24; Ga 2.58 2.09 -0.92; As 2.62 0.23 -2.50; Ga -1.44 -3.61 -0.97; As -3.35 -2.36 -0.27"}, "saddle of the hop in another direction": {"energy_over_the_lowest_site_eV": 1.192, "nearest_neighbours_A": "2 As at 2.60, 1 Ga at 2.81", "height_over_the_clean_slab's_outermost_atom_A": 1.26, "most_displaced_atom_of_the_slab": "Ga, by 0.49 Å", "adatom's_Bader_charge_e": 0.6, "adatom's_Hirshfeld_moment_muB": 5.16, "cell's_moment_muB": 5.0, "highest_filled_and_lowest_empty_level_at_the_sampled_k_points_from_the_vacuum_eV": {"r²SCAN+rVV10": [-4.4, -3.7], "HSE06+D3(BJ)": [-4.4, -3.49]}, "adatom's_rough_share_of_the_motion_along_the_path": 0.87, "atoms_around_the_adatom_A": "Mn 0.00 0.00 0.00; As -2.02 -0.87 -1.38; As 2.02 -0.87 -1.38; Ga 0.00 -2.34 -1.57; As 0.00 1.80 -3.50; Ga -2.00 0.39 -3.48; Ga 2.01 0.39 -3.48; Ga 0.00 3.59 -1.88"}, "other site 1": {"energy_over_the_lowest_site_eV": 0.259, "nearest_neighbours_A": "1 Ga at 2.46, 2 As at 2.66, 1 As at 2.71, 1 Ga at 2.78, 1 Ga at 2.94", "height_over_the_clean_slab's_outermost_atom_A": -0.14, "most_displaced_atom_of_the_slab": "Ga, by 1.18 Å, with its neighbours 1 As at 2.45, 1 Mn at 2.46 Å", "adatom's_Bader_charge_e": 0.87, "adatom's_Hirshfeld_moment_muB": 4.34, "cell's_moment_muB": 5.0, "highest_filled_and_lowest_empty_level_at_the_sampled_k_points_from_the_vacuum_eV": {"r²SCAN+rVV10": [-4.67, -3.88]}, "atoms_around_the_adatom_A": "Mn 0.00 0.00 0.00; Ga 2.14 1.14 0.41; As -0.27 2.63 0.20; As 1.68 -0.08 -2.07; As -0.33 -2.69 0.01; Ga -0.27 -1.59 -2.26; Ga -2.36 1.69 -0.51; As -2.33 -0.16 -2.12"}}, "clean_surface": {"band_edges_on_a_Γ_centred_2x2_mesh_from_the_vacuum_eV": {"r²SCAN+rVV10": [-5.17, -4.16], "HSE06+D3(BJ)": [-5.33, -4.0]}, "the_same_at_the_k_points_of_the_adatom's_runs,_which_can_miss_the_edges": {"r²SCAN+rVV10": [-5.54, -3.85], "HSE06+D3(BJ)": [-5.7, -3.67]}}, "free_atom": {"moment_muB": {"r²SCAN+rVV10": 5.0, "rev-vdW-DF2": 5.0, "PBEsol": 5.0, "HSE06+D3(BJ)": 5.0}}, "run_times": ["r²SCAN+rVV10 relaxation of a clean slab (60 atoms): 88 s on 16 vCPUs (AMD EPYC).", "search for sites and paths on the learned potential PET-OMat-S v1.0.0 (61 atoms): 116 s on 8 vCPUs (Intel Xeon).", "r²SCAN+rVV10 single points that steer the search in the DFT code, 38 runs (61 atoms): 13 to 32 s each on one H100.", "search for sites and paths on the learned potential PET-OMat-S v1.0.0, corrected to the DFT points so far, 12 runs (61 atoms): 152 to 4,164 s each on 8 vCPUs (AMD EPYC, Intel Xeon).", "r²SCAN+rVV10 points that settle a minimum, and its search for lower states, in the DFT code, 6 runs (61 atoms): 33 to 69 s each on one H100.", "r²SCAN+rVV10 points that settle a saddle, and its search for lower states, in the DFT code, 28 runs (61 atoms): 36 to 211 s each on one H100.", "search for sites and paths on the learned potential PET-OMat-S v1.0.0, corrected to the DFT points so far, 7 runs (61 atoms): 600 to 1,900 s each on 16 vCPUs (AMD EPYC, Intel Xeon).", "r²SCAN+rVV10 single point of a clean slab, with the search for lower states, in the DFT code (60 atoms): 128 s on 16 vCPUs (AMD EPYC).", "r²SCAN+rVV10 states of a free atom in the DFT code (1 atoms): 39 s on 8 vCPUs (AMD EPYC).", "r²SCAN+rVV10 single point of a clean slab, for its band edges, in the DFT code (60 atoms): 7 s on one H200.", "r²SCAN+rVV10 single points for the adatom's vibrations in the DFT code, 3 runs (61 atoms): 25 to 28 s each on one H100.", "rev-vdW-DF2 relaxation of a clean slab, 2 runs (60 atoms): 38 to 86 s each on 16 vCPUs (AMD EPYC, Intel Xeon).", "rev-vdW-DF2 single point of a clean slab, with the search for lower states, in the DFT code (60 atoms): 60 s on 16 vCPUs (AMD EPYC).", "rev-vdW-DF2 states of a free atom in the DFT code (1 atoms): 22 s on 8 vCPUs (AMD EPYC).", "rev-vdW-DF2 points that settle a minimum, and its search for lower states, in the DFT code, 2 runs (61 atoms): 33 to 36 s each on one H100.", "rev-vdW-DF2 points that settle a saddle, and its search for lower states, in the DFT code, 2 runs (61 atoms): 49 to 52 s each on one H100.", "PBEsol relaxation of a clean slab, 2 runs (60 atoms): 19 to 67 s each on 16 vCPUs (AMD EPYC, Intel Xeon).", "PBEsol single point of a clean slab, with the search for lower states, in the DFT code (60 atoms): 86 s on 16 vCPUs (Intel Xeon).", "PBEsol states of a free atom in the DFT code (1 atoms): 10 s on 8 vCPUs (AMD EPYC).", "PBEsol points that settle a minimum, and its search for lower states, in the DFT code, 2 runs (61 atoms): 41 to 52 s each on one H100.", "PBEsol points that settle a saddle, and its search for lower states, in the DFT code, 2 runs (61 atoms): 45 to 49 s each on one H100.", "HSE06+D3(BJ) single point of a clean slab, with the search for lower states, in the DFT code (60 atoms): 33 s on one H200.", "HSE06+D3(BJ) states of a free atom in the DFT code (1 atoms): 39 s on 8 vCPUs (Intel Xeon).", "HSE06+D3(BJ) single point of a clean slab, for its band edges, in the DFT code (60 atoms): 12 s on one H200.", "HSE06+D3(BJ) single points, with the search for lower states, in the DFT code (61 atoms): 109 s on one H100."]}